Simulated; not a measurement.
{"formula": "Pt2GeO6", "space_group": "C2/m", "property": "band gap under pressure", "method": {"name": "r²SCAN+rVV10, from cells of slightly less and more volume with the shape and atoms relaxed, at 0 K", "program": "dft", "known_error": "In our tests of r²SCAN on nine mostly stiff crystals without moments, the gap's dE/d ln V was on average 1.0 eV from the measured one and its dE/dP 7 meV per GPa, though a soft crystal's error per GPa can be many times that."}, "notes": ["Its molecules, chains or layers are only weakly bound to one another, so the modulus, and any slope per GPa, is rough.", "The slopes leave out spin–orbit coupling, which can change them.", "The remaining notes are on the crystal's structure and ground state.", "In our tests on compounds of Rh, Ir, Pd, Pt or Au with oxygen or a halogen, the gap in r²SCAN+rVV10 was typically 30 to 50% narrower than HSE06's, which may itself be too wide."], "caution": "Some of these results are doubtful; see the notes after them.", "values": {"gap_slope_with_pressure_meV_per_GPa": 1.2, "gap_slope_with_log_volume_eV": -0.06, "least_direct_gap_slope_with_log_volume_eV": 0.25, "hydrostatic_bulk_modulus_GPa": 53.7}, "structure": {"cell": {"a": 12.246, "b": 3.026, "c": 5.577, "beta": 95.34}, "sites": [["Pt", "4i", 0.3368, 0, 0.6712], ["Ge", "2a", 0, 0, 0], ["O", "4i", 0.1535, 0, 0.089], ["O", "4i", 0.1731, 0, 0.568], ["O", "4i", 0.4984, 0, 0.7755]], "relaxed_in": "r²SCAN+rVV10", "starting_structure": "a calculated one from the Alexandria database"}, "ground_state": {"method": "r²SCAN+rVV10", "program": "dft", "energy_above_hull_meV_per_atom": 107, "band_gap_eV": 1.88, "band_gap_with_spin_orbit_eV": 1.91, "magnetic_order": "none"}, "notes_on_the_results": {"notes": ["With 2% less and more volume (steps of 0.02 in ln V), and the shape and atoms relaxed, the pressure changes by +1.22 and −0.93 GPa, which is a bulk modulus of 53.7 GPa. Each 1% of volume changes a by 0.47%, b by 0.06% and c by 0.55%, and the angles too.", "The r²SCAN+rVV10 gap changes by +2 meV when squeezed and by 0 meV when stretched, so dE/d ln V is −0.06 eV and dE/dP is 1.2 meV per GPa. The two sides differ, so that slope is rough.", "The least direct gap changes by −5 meV when squeezed and by +5 meV when stretched, so its dE/d ln V is 0.25 eV and its dE/dP is −4.7 meV per GPa.", "A slope of under 1 eV in the volume is within the method's error, so even its sign is unsure."]}, "run_times": {"this_property": ["r²SCAN+rVV10 relaxation in a fixed cell, 9 runs (9 atoms, 384 k-points): from 8 s (2 steps) to 16 s (4 steps) on 16 vCPUs (AMD EPYC), summing to 1.7 min.", "r²SCAN+rVV10 single point with band energies, 3 runs (9 atoms, 96 k-points, bands at 86 k-points): 14 s each on 4 vCPUs (AMD EPYC), summing to 42 s.", "Together these used 31 vCPU-minutes."]}}